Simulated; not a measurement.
{"formula": "C10H12CoNO7P", "space_group": "P-1", "property": "one free layer's structure and bands, and the energy to peel it off the crystal", "method": {"name": "r²SCAN+rVV10, with HSE06 for the gap that is marked so", "program": "dft", "known_error": "Layers with moments or a Hubbard U are all but untested against measurement, and in our tests of r²SCAN+rVV10 on others its exfoliation energies lay within the wide scatter of measurements for three crystals and 35% under the one measurement for a fourth, the gaps of 11 monolayers were on average a fifth narrower than tunnelling spectra give on a substrate (which itself narrows them), and the ionisation energies of three dichalcogenides were within 0.15 eV of the usual values on a substrate, so that with the narrow gaps their affinities came out 0.4 to 0.6 eV too large, while wide-gap BN's ionisation energy was 1.5 eV too small. Those tests were all without HSE06."}, "notes": ["The layers touch through hydrogen atoms and may be held by hydrogen bonds, which hold none of the crystals in our tests.", "The gap is called direct or indirect in the zone of the layer's magnetic cell.", "Here k is in the reciprocal vectors of the layer's cell.", "The layer's values leave out spin–orbit coupling.", "The free layer keeps the order of spins that it has within the crystal, and no other was tried.", "The shortest contact between the crystal's layers is H–O.", "The layer was relaxed with about 14 Å of vacuum between its images, keeping its symmetry, and wasn't tested for distortions or unstable vibrations. Its cell is converged to about 0.3% by its stress, with any steps made between relaxations in fixed cells.", "The space group and the ground state are the bulk crystal's, as are the sizes of the errors in the later notes, though their warnings about the method hold for the layer too.", "The remaining notes are on the crystal's structure and ground state.", "Without a U, the gap in r²SCAN+rVV10 of a compound with moments on an open d shell can be several times too narrow.", "r²SCAN+rVV10 can choose the wrong magnetic order, or give one to a crystal that really has none."], "caution": "Some of these results are doubtful; see the notes after them.", "values": {"exfoliation_energy_meV_per_Å2": 40.1, "exfoliation_energy_meV_per_atom": 18, "layer_band_gap_eV": 1.2, "layer_gap_is_direct": null, "layer_least_direct_gap_eV": 1.2, "layer_least_direct_gap_at": "k = (0.5, −0.5)", "layer_band_gap_hse06_eV": 3.01, "layer_ionisation_energy_eV": 4.17, "layer_electron_affinity_eV": 2.98, "layer_magnetic_order": "antiferromagnetic", "layer_thickness_between_outermost_nuclei_Å": 19.77, "layer_strain_when_freed_percent": {"least": -0.5, "greatest": 0.3}, "layer_spacing_in_the_crystal_Å": 20.14, "shortest_contact_between_layers_Å": 1.58}, "structure": {"free_layer": {"layer_group_in_its_standard_setting": "p-1", "cell": {"a": 5.27, "b": 10.799, "gamma": 99.52}, "columns": ["element", "x", "y", "height_Å", "moment_within_its_sphere_μB"], "atoms": [["N", 0.0776, 0.8645, -4.04, 0.0], ["N", 0.5776, 0.3645, -4.04, 0.0], ["N", 0.4224, 0.6355, 4.04, 0.0], ["N", 0.9224, 0.1355, 4.04, 0.0], ["H", 0.4872, 0.3884, -9.883, 0.0], ["H", 0.9872, 0.8884, -9.883, 0.0], ["H", 0.0528, 0.5141, -8.084, 0.0], ["H", 0.5528, 0.0141, -8.084, 0.0], ["H", 0.0385, 0.2788, -7.66, 0.0], ["H", 0.5384, 0.7788, -7.66, 0.0], ["H", 0.3212, 0.8842, -6.261, 0.0], ["H", 0.8212, 0.3842, -6.261, 0.0], ["H", 0.3128, 0.6512, -5.812, 0.0], ["H", 0.8128, 0.1512, -5.812, 0.0], ["H", 0.2512, 0.3675, -5.175, 0.0], ["H", 0.7512, 0.8676, -5.175, 0.0], ["H", 0.3735, 0.1967, -4.631, 0.0], ["H", 0.8735, 0.6967, -4.631, 0.0], ["H", 0.3344, 0.4976, -4.097, 0.0], ["H", 0.8345, 0.9976, -4.097, 0.0], ["H", 0.3561, 0.0218, -3.75, 0.0], ["H", 0.8561, 0.5218, -3.75, 0.0], ["H", 0.4409, 0.88, -3.175, 0.0], ["H", 0.9409, 0.38, -3.175, 0.0], ["H", 0.2507, 0.2067, -1.349, 0.0], ["H", 0.7507, 0.7067, -1.349, 0.0], ["H", 0.1905, 0.3444, -1.294, 0.0], ["H", 0.6905, 0.8444, -1.294, 0.0], ["H", 0.3095, 0.1556, 1.294, 0.0], ["H", 0.8095, 0.6556, 1.294, 0.0], ["H", 0.2493, 0.2933, 1.349, 0.0], ["H", 0.7493, 0.7933, 1.349, 0.0], ["H", 0.0591, 0.62, 3.175, 0.0], ["H", 0.5591, 0.1201, 3.175, 0.0], ["H", 0.1439, 0.4782, 3.75, 0.0], ["H", 0.6439, 0.9782, 3.75, 0.0], ["H", 0.1656, 0.0024, 4.097, 0.0], ["H", 0.6655, 0.5024, 4.097, 0.0], ["H", 0.1265, 0.3033, 4.631, 0.0], ["H", 0.6265, 0.8033, 4.631, 0.0], ["H", 0.2488, 0.1325, 5.175, 0.0], ["H", 0.7488, 0.6324, 5.175, 0.0], ["H", 0.1872, 0.8488, 5.812, 0.0], ["H", 0.6872, 0.3488, 5.812, 0.0], ["H", 0.1788, 0.6158, 6.261, 0.0], ["H", 0.6788, 0.1158, 6.261, 0.0], ["H", 0.4616, 0.2212, 7.66, 0.0], ["H", 0.9616, 0.7212, 7.66, 0.0], ["H", 0.4472, 0.9859, 8.084, 0.0], ["H", 0.9472, 0.4859, 8.084, 0.0], ["H", 0.0128, 0.1116, 9.883, 0.0], ["H", 0.5128, 0.6116, 9.883, 0.0], ["Co", 0.2614, 0.6616, -1.262, 2.59], ["Co", 0.7614, 0.1615, -1.262, -2.59], ["Co", 0.2386, 0.8385, 1.262, 2.59], ["Co", 0.7386, 0.3384, 1.262, -2.59], ["C", 0.4652, 0.2349, -8.981, 0.0], ["C", 0.9652, 0.7349, -8.981, 0.0], ["C", 0.3132, 0.1558, -7.958, 0.0], ["C", 0.8132, 0.6558, -7.958, 0.0], ["C", 0.3897, 0.0429, -7.583, 0.0], ["C", 0.8897, 0.5429, -7.583, 0.0], ["C", 0.101, 0.1932, -7.337, 0.0], ["C", 0.601, 0.6932, -7.337, 0.0], ["C", 0.2596, 0.9708, -6.571, 0.0], ["C", 0.7596, 0.4708, -6.571, 0.0], ["C", 0.4736, 0.621, -6.32, 0.0], ["C", 0.9736, 0.121, -6.32, 0.0], ["C", 0.0524, 0.0096, -5.917, 0.0], ["C", 0.5524, 0.5096, -5.917, 0.0], ["C", 0.4127, 0.4348, -4.785, 0.0], ["C", 0.9127, 0.9348, -4.785, 0.0], ["C", 0.0362, 0.7401, -4.006, 0.0], ["C", 0.5362, 0.2401, -4.006, 0.0], ["C", 0.2841, 0.9341, -3.247, 0.0], ["C", 0.7841, 0.4341, -3.247, 0.0], ["C", 0.2159, 0.5659, 3.247, 0.0], ["C", 0.7159, 0.0659, 3.247, 0.0], ["C", 0.4638, 0.7599, 4.006, 0.0], ["C", 0.9638, 0.2599, 4.006, 0.0], ["C", 0.0873, 0.0652, 4.785, 0.0], ["C", 0.5873, 0.5652, 4.785, 0.0], ["C", 0.4476, 0.4904, 5.917, 0.0], ["C", 0.9476, 0.9904, 5.917, 0.0], ["C", 0.0264, 0.879, 6.32, 0.0], ["C", 0.5264, 0.379, 6.32, 0.0], ["C", 0.2404, 0.5292, 6.571, 0.0], ["C", 0.7404, 0.0291, 6.571, 0.0], ["C", 0.399, 0.3068, 7.337, 0.0], ["C", 0.899, 0.8068, 7.337, 0.0], ["C", 0.1103, 0.4571, 7.583, 0.0], ["C", 0.6103, 0.9571, 7.583, 0.0], ["C", 0.1868, 0.3442, 7.958, 0.0], ["C", 0.6868, 0.8442, 7.958, 0.0], ["C", 0.0348, 0.2651, 8.981, 0.0], ["C", 0.5348, 0.7651, 8.981, 0.0], ["P", 0.183, 0.9684, -1.553, 0.0], ["P", 0.683, 0.4684, -1.553, 0.0], ["P", 0.317, 0.5316, 1.553, 0.0], ["P", 0.817, 0.0316, 1.553, 0.0], ["O", 0.1542, 0.7091, -9.532, 0.0], ["O", 0.6542, 0.2091, -9.532, 0.0], ["O", 0.3736, 0.3423, -9.227, 0.0], ["O", 0.8736, 0.8423, -9.227, 0.0], ["O", 0.1694, 0.6762, -3.365, 0.01], ["O", 0.6694, 0.1762, -3.365, -0.01], ["O", 0.4157, 0.5039, -1.671, 0.03], ["O", 0.9157, 0.0039, -1.671, -0.03], ["O", 0.1284, 0.2608, -1.651, -0.02], ["O", 0.6284, 0.7608, -1.651, 0.02], ["O", 0.3843, 0.076, -1.043, -0.03], ["O", 0.8843, 0.576, -1.043, 0.03], ["O", 0.1742, 0.8441, -0.784, 0.05], ["O", 0.6742, 0.3441, -0.784, -0.05], ["O", 0.3258, 0.6559, 0.784, 0.05], ["O", 0.8258, 0.1559, 0.784, -0.05], ["O", 0.1157, 0.424, 1.043, -0.03], ["O", 0.6157, 0.924, 1.043, 0.03], ["O", 0.3716, 0.2392, 1.651, -0.02], ["O", 0.8716, 0.7392, 1.651, 0.02], ["O", 0.0843, 0.9961, 1.671, 0.03], ["O", 0.5843, 0.4961, 1.671, -0.03], ["O", 0.3306, 0.8238, 3.365, 0.01], ["O", 0.8306, 0.3239, 3.365, -0.01], ["O", 0.1264, 0.1577, 9.227, 0.0], ["O", 0.6264, 0.6577, 9.227, 0.0], ["O", 0.3458, 0.7909, 9.532, 0.0], ["O", 0.8458, 0.2909, 9.532, 0.0]], "relaxed_in": "r²SCAN+rVV10"}, "bulk_crystal": {"cell": {"a": 5.292, "b": 5.584, "c": 20.341, "alpha": 95.33, "beta": 94.11, "gamma": 108.05}, "sites": [["N", "2i", 0.1992, 0.1366, 0.2996], ["H", "2i", 0.0687, 0.8631, 0.8106], ["H", "2i", 0.0881, 0.4604, 0.3142], ["H", "2i", 0.1282, 0.8105, 0.6578], ["H", "2i", 0.2177, 0.7855, 0.269], ["H", "2i", 0.1999, 0.6357, 0.9002], ["H", "2i", 0.2239, 0.098, 0.0162], ["H", "2i", 0.2789, 0.3334, 0.7869], ["H", "2i", 0.3796, 0.8374, 0.5676], ["H", "2i", 0.4255, 0.8849, 0.4319], ["H", "2i", 0.5027, 0.1141, 0.2433], ["H", "2i", 0.4081, 0.1085, 0.877], ["H", "2i", 0.4251, 0.6012, 0.7026], ["Co", "2i", 0.1308, 0.2007, 0.5633], ["C", "2i", -0.0017, 0.5711, 0.8752], ["C", "2i", 0.0761, 0.3021, 0.1745], ["C", "2i", 0.1137, 0.8874, 0.3004], ["C", "2i", 0.0809, 0.2953, 0.339], ["C", "2i", 0.1043, 0.7937, 0.0582], ["C", "2i", 0.1872, 0.646, 0.1073], ["C", "2i", 0.3347, 0.3877, 0.2071], ["C", "2i", 0.419, 0.2592, 0.2629], ["C", "2i", 0.4484, 0.7273, 0.1382], ["C", "2i", 0.5205, 0.6, 0.1878], ["P", "2i", 0.2481, 0.4025, 0.4236], ["O", "2i", 0.0702, 0.2261, 0.6681], ["O", "2i", 0.1266, 0.2691, 0.9689], ["O", "2i", 0.1476, 0.1701, 0.4615], ["O", "2i", 0.165, 0.6306, 0.4478], ["O", "2i", 0.2946, 0.9981, 0.0478], ["O", "2i", 0.4069, 1.0147, 0.584], ["O", "2i", 0.4519, 0.5305, 0.5808]], "relaxed_in": "r²SCAN+rVV10", "starting_structure": "a measured one from the Crystallography Open Database"}}, "ground_state": {"method": "r²SCAN+rVV10", "program": "dft", "energy_above_hull_meV_per_atom": 170, "magnetic_order": "antiferromagnetic"}, "notes_on_the_results": {"notes": ["The layer's gap comes out indirect, with its valence top at k = (0, 0.5) and its conduction bottom at k = (0.5, −0.5), but by under 0.1 eV, too little for the method to settle.", "In HSE06, by the DFT code, at the same positions and without spin–orbit coupling, the layer's gap is 3.01 eV. The crystal's gap in HSE06 is 2.82 eV.", "The cell given is the layer's magnetic one, with 2 times the area of its chemical cell."]}, "run_times": {"this_property": ["r²SCAN+rVV10 single point, 16 runs (128 atoms, spin-polarised): from 63 s to 1.9 min (both of those: 30 k-points) on 16 vCPUs (AMD EPYC), summing to 23 min.", "r²SCAN+rVV10 relaxation in a fixed cell, 8 runs (128 atoms, spin-polarised): from 2.5 min (15 k-points, cell with vacuum, 8 steps) to 4.2 min (15 k-points, cell with vacuum, 9 steps) on 16 vCPUs (AMD EPYC), summing to 26 min.", "r²SCAN+rVV10 single point with band energies, 2 runs (128 atoms, 15 k-points, spin-polarised, cell with vacuum): 3.0 min (bands at 34 k-points) and 3.7 min (bands at 48 k-points) on 16 vCPUs (AMD EPYC).", "HSE06 single point with band energies, 2 runs (128 atoms, 6 k-points, spin-polarised): 1.9 min (bands at 1 k-point) and 5.2 min (bands at 3 k-points, cell with vacuum) on 32 vCPUs (AMD EPYC).", "Together these used 19 vCPU-hours."]}}